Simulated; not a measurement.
{"material": "Cu(111) on Ti₂N(111) (anti-rutile structure)", "family": "metal films on conducting carbides and nitrides", "design": {"metal": "Cu(111)", "substrate": "Ti2N(111)"}, "interface": "Cu(111) on Ti₂N(111) (anti-rutile structure)", "metal_structure": "fcc", "model": "A clean film on a clean face, at 0 K. It is strained to a common cell with at least six of its atoms to a layer, and never to a smaller one or a multiple of that, even where the two lattices match, so it usually meets the face at many different sites. The work of adhesion is the work to part them, or twice the metal's surface energy if that is less. The contact angle follows from it by the Young–Dupré equation.", "method": "r²SCAN+rVV10 with PAW at 450 eV, in the DFT code. The learned potential PET-MAD searched for the face's reconstruction and the film's placing, and DFT relaxed the lowest that it found, with the ceramic's lower half held and the film's outer layers rigid. There is no dipole correction. Each material's crystal and surface energy, and an insulator's band edges, were calculated once beforehand, and aren't among this design's timed runs.", "check_against_measurements": {"summary": "The work of adhesion was compared with published wetting, mostly read at second hand (Samsonov 1980, Xiao 1996, Nicholas 1998, Frage 2002, and others). Nearly all is of liquid drops, whose works were divided by 0.78, the median ratio of the liquids' measured tensions to the calculated surface energies. Only six pairs on these crystals were scored, too few for a verdict. Changes between Ag, Cu, Co and Ni on TiN were 0.89 J/m² off, against 1.68 for predicting none. The one change of substrate was 2.7 J/m² off, against a single doubtful angle for Co on ZrN, so the least change is supported only for a change of metal. On TiN and TiC, Ag, Cu, Co and Sn came out 0.5 to 1.2 J/m² too high. Pairs that reacted in the laboratory or were disputed were left out, though some are allowed here, such as Co on TiC. The angle was not scored, and the height is unchecked. Those six are all on the rock salt structure. Two that were found later, Cu on Mo₂C and Ag on Ti₂SnC, were missed by 0.1 and 0.2 J/m². The second was calculated to wet fully, so its value is just twice silver's surface energy. The other structures are unchecked, as are films of Sb, Bi and compounds.", "properties": {"work of adhesion": {"bar": "missed, with an error in a change of 1.30 J/m² where at most 0.45 was allowed, on 4 independent changes where 8 were needed", "least_change_taken_as_resolved": "1.5 J/m²"}}}, "known_limit": "The work to part is the strained film's, while the metal's surface energy is the unstrained one. The contact angle, the cap on the work of adhesion and any interface energy therefore mix the two, and may be biased where the strain changes the film's area by over 5%, as it does in this cell. The size of that bias wasn't calculated.", "work_of_adhesion_J_per_m2": 2.8, "work_to_part_J_per_m2": 2.8, "work_to_part_before_sides_relax_J_per_m2": 3.19, "work_to_part_by_PET_MAD_J_per_m2": 2.39, "given_back_as_sides_relax_J_per_m2": {"film": 0.24, "ceramic": 0.15}, "contact_angle_degrees": 59, "metal_surface_energy_J_per_m2": 1.85, "ceramic_surface_energy_mean_of_both_faces_J_per_m2": 2.54, "first_layer_above_highest_ceramic_atom_angstrom": 2.12, "first_layer_to_nearest_ceramic_atom": {"Cu–Ti": {"least_angstrom": 2.43, "mean_angstrom": 2.63, "film_atoms": 11, "film_atoms_near_the_least": 9, "near_means_within_angstrom": 0.35}, "Cu–N": {"least_angstrom": 2.17, "mean_angstrom": 2.88, "film_atoms": 11, "film_atoms_near_the_least": 3, "near_means_within_angstrom": 0.35}}, "in_the_top_angstrom_of_a_cell_of_the_bare_face": "2 N and 4 Ti", "area_angstrom2": 64.2, "film_principal_strains": [0.0625, 0.0005], "angle_as_laid_between_film_shortest_in_plane_bond_and_face_shortest_repeat_degrees": 11.5, "k_mesh": [4, 3, 1], "crystals": ["Ti₂N is indexed in P42/mnm, with a = 4.925 Å, c = 3.019 Å, as DFT relaxed it. It started from the Crystallography Open Database's entry 1100031, which PET-MAD relaxed first."], "structure_relaxed_by_PET_MAD": {"cell_angstrom": [[-4.199, 5.557, 0.0], [-7.354, -5.557, 0.0], [0.0, 0.0, 26.473]], "elements": ["Ti", "Ti", "Ti", "Ti", "Ti", "Ti", "N", "N", "Ti", "Ti", "N", "N", "Ti", "Ti", "N", "N", "Ti", "Ti", "Ti", "Ti", "Ti", "Ti", "N", "N", "Ti", "Ti", "Ti", "Ti", "Ti", "Ti", "N", "N", "Ti", "Ti", "N", "N", "Ti", "Ti", "Ti", "Ti", "Ti", "Ti", "N", "N", "Ti", "Ti", "N", "N", "Cu", "Cu", "Cu", "Cu", "Cu", "Cu", "Cu", "Cu", "Cu", "Cu", "Cu", "Cu", "Cu", "Cu", "Cu", "Cu", "Cu", "Cu", "Cu", "Cu", "Cu", "Cu", "Cu", "Cu", "Cu", "Cu", "Cu", "Cu", "Cu", "Cu", "Cu", "Cu", "Cu", "Cu", "Cu", "Cu", "Cu", "Cu", "Cu", "Cu", "Cu", "Cu", "Cu", "Cu"], "positions_angstrom": [[-2.825, 2.21, 5.558], [-8.602, 2.21, 5.558], [-7.257, -2.943, 5.78], [-5.68, 2.614, 5.78], [-9.037, -0.633, 5.756], [-3.261, -0.633, 5.756], [-4.451, 1.003, 5.5], [-6.029, -4.554, 5.5], [-6.088, -0.209, 5.914], [-0.312, -0.209, 5.914], [-8.931, -2.378, 6.795], [-3.154, -2.378, 6.795], [-4.391, 1.049, 7.736], [-5.968, -4.508, 7.736], [-6.059, -0.206, 7.95], [-0.282, -0.206, 7.95], [-1.505, 1.461, 7.94], [-7.281, 1.461, 7.94], [-3.228, 3.717, 7.915], [-4.805, -1.84, 7.915], [-7.709, -1.424, 8.15], [-1.933, -1.424, 8.15], [-3.155, 1.981, 9.091], [-4.732, -3.576, 9.091], [-5.902, -0.205, 10.039], [-0.134, -0.212, 10.017], [-3.013, 0.361, 10.388], [-8.79, 0.353, 10.379], [-4.866, 2.493, 10.165], [-6.452, -3.062, 10.147], [-7.604, -1.362, 10.255], [-1.833, -1.363, 10.248], [-9.343, -2.485, 10.393], [-3.577, -2.471, 10.386], [-4.874, 0.908, 11.424], [-6.442, -4.662, 11.358], [-7.497, -1.42, 12.342], [-5.923, 4.12, 12.314], [-10.209, -0.716, 12.577], [-4.427, -0.694, 12.658], [-8.198, -4.239, 12.401], [-6.678, 1.34, 12.422], [-9.214, -2.493, 12.507], [-3.486, -2.464, 12.434], [-3.59, 2.036, 12.67], [-5.212, -3.52, 12.662], [-8.411, 0.289, 12.573], [-2.58, 0.292, 12.567], [-8.452, 2.025, 15.077], [-10.411, 5.881, 14.808], [-8.31, 4.463, 15.118], [-10.973, 0.957, 14.745], [-8.665, -0.383, 14.842], [-10.614, 3.414, 14.7], [-13.408, 0.028, 14.754], [-11.306, -1.538, 14.772], [-13.159, 2.669, 14.762], [-13.473, -2.664, 14.836], [-15.603, 1.441, 15.021], [-9.322, 3.271, 16.972], [-6.984, 1.716, 16.928], [-9.075, 5.803, 16.993], [-11.674, 2.284, 16.816], [-9.498, 0.758, 16.903], [-11.46, 4.768, 16.853], [-13.997, 1.286, 16.865], [-11.853, -0.219, 16.848], [-13.868, 3.831, 16.825], [-14.134, -1.285, 16.919], [-12.004, -2.74, 16.944], [-9.977, 4.587, 18.917], [-7.782, 3.072, 18.917], [-5.586, 1.556, 18.917], [-12.364, 3.577, 18.917], [-10.169, 2.061, 18.917], [-7.974, 0.546, 18.917], [-14.752, 2.566, 18.917], [-12.556, 1.051, 18.917], [-10.361, -0.464, 18.917], [-14.944, 0.041, 18.917], [-12.748, -1.475, 18.917], [-8.642, 1.893, 20.973], [-10.645, 5.934, 20.973], [-8.45, 4.419, 20.973], [-11.029, 0.883, 20.973], [-8.833, -0.633, 20.973], [-10.837, 3.408, 20.973], [-13.416, -0.128, 20.973], [-11.221, -1.643, 20.973], [-13.224, 2.398, 20.973], [-13.608, -2.654, 20.973], [-15.612, 1.388, 20.973]]}, "structure_relaxed_by_DFT": {"cell_angstrom": [[-4.199, 5.557, 0.0], [-7.354, -5.557, 0.0], [0.0, 0.0, 26.473]], "elements": ["Ti", "Ti", "Ti", "Ti", "Ti", "Ti", "N", "N", "Ti", "Ti", "N", "N", "Ti", "Ti", "N", "N", "Ti", "Ti", "Ti", "Ti", "Ti", "Ti", "N", "N", "Ti", "Ti", "Ti", "Ti", "Ti", "Ti", "N", "N", "Ti", "Ti", "N", "N", "Ti", "Ti", "Ti", "Ti", "Ti", "Ti", "N", "N", "Ti", "Ti", "N", "N", "Cu", "Cu", "Cu", "Cu", "Cu", "Cu", "Cu", "Cu", "Cu", "Cu", "Cu", "Cu", "Cu", "Cu", "Cu", "Cu", "Cu", "Cu", "Cu", "Cu", "Cu", "Cu", "Cu", "Cu", "Cu", "Cu", "Cu", "Cu", "Cu", "Cu", "Cu", "Cu", "Cu", "Cu", "Cu", "Cu", "Cu", "Cu", "Cu", "Cu", "Cu", "Cu", "Cu", "Cu"], "positions_angstrom": [[-2.825, 2.21, 5.558], [-8.602, 2.21, 5.558], [-7.257, -2.943, 5.78], [-5.68, 2.614, 5.78], [-9.037, -0.633, 5.756], [-3.261, -0.633, 5.756], [-4.451, 1.003, 5.5], [-6.029, -4.554, 5.5], [-6.088, -0.209, 5.914], [-0.312, -0.209, 5.914], [-8.931, -2.378, 6.795], [-3.154, -2.378, 6.795], [-4.391, 1.049, 7.736], [-5.968, -4.508, 7.736], [-6.059, -0.206, 7.95], [-0.282, -0.206, 7.95], [-1.505, 1.461, 7.94], [-7.281, 1.461, 7.94], [-3.228, 3.717, 7.915], [-4.805, -1.84, 7.915], [-7.709, -1.424, 8.15], [-1.933, -1.424, 8.15], [-3.155, 1.981, 9.091], [-4.732, -3.576, 9.091], [-5.92, -0.199, 10.029], [-0.148, -0.205, 10.015], [-3.041, 0.315, 10.344], [-8.816, 0.308, 10.333], [-4.842, 2.482, 10.172], [-6.428, -3.074, 10.156], [-7.603, -1.381, 10.241], [-1.833, -1.382, 10.238], [-9.305, -2.542, 10.368], [-3.542, -2.528, 10.362], [-4.849, 0.876, 11.416], [-6.412, -4.69, 11.362], [-7.489, -1.465, 12.313], [-5.912, 4.084, 12.298], [-10.204, -0.78, 12.542], [-4.419, -0.764, 12.637], [-8.159, -4.288, 12.403], [-6.642, 1.284, 12.408], [-9.197, -2.55, 12.503], [-3.461, -2.526, 12.433], [-3.563, 1.974, 12.669], [-5.182, -3.596, 12.674], [-8.402, 0.229, 12.59], [-2.574, 0.242, 12.578], [-8.469, 2.102, 15.046], [-10.406, 5.903, 14.763], [-8.335, 4.521, 15.081], [-10.989, 0.975, 14.695], [-8.666, -0.291, 14.724], [-10.608, 3.436, 14.638], [-13.449, 0.061, 14.673], [-11.359, -1.518, 14.687], [-13.159, 2.733, 14.642], [-13.508, -2.653, 14.773], [-15.614, 1.484, 14.992], [-9.345, 3.302, 16.908], [-6.992, 1.709, 16.849], [-9.09, 5.826, 16.934], [-11.692, 2.296, 16.737], [-9.497, 0.773, 16.825], [-11.489, 4.771, 16.758], [-14.0, 1.298, 16.786], [-11.866, -0.208, 16.779], [-13.881, 3.85, 16.716], [-14.143, -1.285, 16.834], [-12.024, -2.719, 16.874], [-9.988, 4.601, 18.824], [-7.792, 3.086, 18.824], [-5.597, 1.57, 18.824], [-12.375, 3.591, 18.824], [-10.18, 2.075, 18.824], [-7.984, 0.56, 18.824], [-14.762, 2.58, 18.824], [-12.567, 1.065, 18.824], [-10.372, -0.45, 18.824], [-14.954, 0.055, 18.824], [-12.759, -1.461, 18.824], [-8.652, 1.907, 20.88], [-10.656, 5.948, 20.88], [-8.46, 4.433, 20.88], [-11.039, 0.897, 20.88], [-8.844, -0.619, 20.88], [-10.848, 3.422, 20.88], [-13.427, -0.114, 20.88], [-11.231, -1.629, 20.88], [-13.235, 2.412, 20.88], [-13.619, -2.64, 20.88], [-15.622, 1.402, 20.88]]}, "run_times": ["search of a film's placings with PET-MAD (92 atoms): 53 s on 16 vCPUs (AMD EPYC).", "r²SCAN+rVV10 relaxation of a slab, 5 runs (44 to 92 atoms): 47 to 166 s each on 16 vCPUs (AMD EPYC, Intel Xeon)."]}